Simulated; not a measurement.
{"formula": "Tl3Sr2UTe6", "space_group": "C2/m", "property": "refractive index and optical absorption", "method": {"name": "r²SCAN+rVV10 by independent particles, moved to HSE06's gap, without excitons, local fields, phonons or spin–orbit coupling", "program": "dft", "known_error": "We have no test on magnets, and in our tests on 54 other crystals with direct gaps over 1.2 eV, it missed the refractive index measured below the gap by 3% on average."}, "notes": ["Spin–orbit coupling, which is left out, splits a partly filled f shell, and may change the gap and this spectrum markedly.", "The onsets share the error of HSE06's gap. We have no test on such magnets, and in our tests on four magnetic dioxides of actinides HSE06 missed the measured gap by 0.3 eV on average.", "The remaining notes are on the crystal's structure and ground state.", "A partly filled 5f shell has several states in r²SCAN, and a calculation can end in one that is up to 0.1 eV per atom above the lowest, with another gap and another ranking of the magnetic orders.", "The ground state's moments on uranium are the spins alone, without the orbital moments that spin–orbit coupling brings. The real moments on uranium, and their order, may be quite different, or they may vanish.", "With moments on an open 5f shell, the gap in r²SCAN+rVV10 was typically one to two thirds of HSE06's in our tests, both without spin–orbit coupling, which may narrow them.", "r²SCAN+rVV10 can choose the wrong magnetic order, or give one to a crystal that really has none."], "caution": "Some of these results are doubtful; see the notes after them.", "values": {"refractive_index_at_long_wavelengths": 3.22, "electronic_permittivity": 10.4, "refractive_index_at_589_nm": 3.0, "refractive_index_at_589_nm_by_polarisation": {"at 4° from a": 2.87, "along b": 2.88, "nearly perpendicular to the ab plane": 3.22}, "birefringence_at_long_wavelengths": 0.225, "birefringence_at_589_nm": 0.349, "abbe_number": null, "onset_of_direct_absorption_at_1_per_μm_eV": 0.94, "onset_above_band_gap_eV": 0.21, "onset_of_direct_absorption_at_10_per_μm_eV": 1.07, "direct_absorption_at_589_nm_per_μm": 13, "efficiency_of_an_ideal_solar_cell_0.5_μm_thick_by_direct_absorption_percent": 20.9}, "structure": {"cell": {"a": 8.012, "b": 13.77, "c": 8.375, "beta": 108.32}, "sites": [["Tl", "2a", 0, 0, 0], ["Tl", "4g", 0, 0.3282, 0], ["Sr", "4h", 0, 0.165, 0.5], ["U", "2d", 0, 0.5, 0.5], ["Te", "4i", 0.2736, 0, 0.7314], ["Te", "8j", 0.2263, 0.3474, 0.7216]], "relaxed_in": "r²SCAN+rVV10", "starting_structure": "a calculated one from the Alexandria database"}, "ground_state": {"method": "r²SCAN+rVV10", "program": "dft", "energy_above_hull_meV_per_atom": 18, "magnetic_order": "antiferromagnetic"}, "notes_on_the_results": {"notes": ["Every transition is moved down by 0.01 eV, which makes the least direct gap 0.84 eV, as in HSE06. The band gap in HSE06 is 0.72 eV, and without phonons nothing is absorbed between the two.", "The transition across r²SCAN+rVV10's least direct gap is forbidden or nearly so: its Kane energy 2|p|²/m is under 0.01 eV. The first transition at that point whose mean Kane energy is 1 eV or more lies 2.27 eV higher.", "The polarisations' onsets lie close together: their spread, from where one reaches 1 per μm to where all do, is 0.03 eV.", "Up to 8 eV, the mean ε₂, smoothed by 0.1 eV, has peaks of 5.5 at 1.1 eV and 14 at 4.4 eV.", "Light of 589 nm lies above the direct gap, so the index there is the real part of a complex one, which we haven't tested and which can change fast with the wavelength. The mean index rises by 0.2720 from 656 to 486 nm, for an Abbe number of 7.3, which doesn't count, since the crystal absorbs at or near those wavelengths.", "Sunlight (AM1.5G) offers 59.5 mA/cm² above the band gap of 0.72 eV, of which a film 500 nm thick on a mirror, with no reflection at its front, absorbs 51.5 by direct transitions. With only the radiative loss of a perfect absorber with that gap, a film's efficiency would be 20.9%.", "In a magnet one shift for all transitions is crude, and those within an ion's own shell, which colour many such crystals, are missing. With Tl and uranium, spin–orbit coupling could lower the edge by anything from almost nothing to about 1.2 eV, and no value from this spectrum is corrected for that. If p, d or f levels of Tl, uranium and Te form a band edge, spin–orbit coupling mixes them, which can brighten a weak or forbidden transition, though not one that parity forbids. r²SCAN+rVV10 misplaces the f levels of uranium, so the transitions from or to them are unreliable.", "The remaining notes are on the crystal's structure and ground state.", "The ground state's band edges weren't searched for again with spin–orbit coupling, so its gap with that may be too wide."]}, "run_times": {"this_property": ["HSE06 single point with band energies, 2 runs (24 atoms, 12 k-points, bands at 7 k-points, spin-polarised): 15 to 26 min each on 32 vCPUs.", "PBEsol+U single point, 2 runs (24 atoms, 4 k-points, spin-polarised): 30 s to 3.7 min each on 4 vCPUs (Intel Xeon).", "PBEsol+U search for the lowest filling of the orbitals (24 atoms, 4 k-points, spin-polarised, light settings): 9.0 min on 4 vCPUs (Intel Xeon).", "r²SCAN+rVV10 single point with independent-particle optics, 2 runs (24 atoms, 50 k-points, spin-polarised): 5.1 min (1 k-point for the optics, 85 empty bands) and 88 min (192 empty bands, k·p interpolation between the k-points) on 16 vCPUs (Intel Xeon).", "Together these used 48 vCPU-hours."]}}